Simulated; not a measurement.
{"material": "amorphous Tb₀.₆In₀.₄O₁.₅ on monolayer WSe₂", "family": "amorphous insulators on monolayer channels", "design": {"channel": "WSe2", "host": "Tb", "guest": "In", "share": 0.4, "nitrogen": 0}, "what": "one periodic stack of amorphous Tb₀.₆In₀.₄O₁.₅ and monolayer WSe₂, with two interfaces", "formula": "In20Tb30W12H8O79Se24", "method": "A stack is periodic, with one perfect trigonal prismatic sheet of 12 formula units between the two faces of a film of the insulator. The film was melted and quenched alone by the learned potential PET-MAD, with every mass set to 25 u, and four hydrogens on each face, which extra anions balance (two H₂O in an oxide). Restraints kept it within 21 Å, the anions apart, and each hydrogen on an anion near its face. That potential, with D3's dispersion, laid the sheet on the film and set the stack's height. Then r²SCAN+rVV10 relaxed its atoms for up to about eight steps at Γ, and r²SCAN at one other k-point lined up the sheet and the film's middle by the potentials at their atoms. The insulator's edges are medians over 6 cells of the glass alone, which PET-MAD quenched and r²SCAN relaxed. They are from PBE0 with 1/ε∞ of exact exchange, in one snapshot of PET-MAD's zero-point and 300 K vibrations. The sheet is cut from the 2H crystal, as r²SCAN+rVV10 relaxes that. Its edges are the free sheet's in HSE06, each moved as spin–orbit coupling moves r²SCAN's. The code is our DFT code, but for the crystal, the spin–orbit shifts and the glass's ε∞, which are VASP's.", "check_against_measurements": {"summary": "This method failed its check, against 20 barriers for holes by photoemission on MoS₂ and WS₂ of one or more layers. A change of insulator was 1.31 eV off (root mean square), where 0.5 was allowed and predicting no change gives 1.28. The values were 1.0 eV off, and the worst, one each of TiO₂ and ZnO, 2.5 eV. Three changes of channel on silica were 0.95 eV off, against 0.57. Six conduction edges by internal photoemission were from 0.4 eV too low to 1.4 eV too high. These figures are from before hydrogen was tethered to the anions in the melt. The channel's gap, which the barrier for electrons subtracts, is unchecked, as are the density, the permittivity and the bonds.", "properties": {}}, "known_limit": "Where our DFT code holds a lanthanide's 4f shell in the core, it uses pslibrary's PAW files with an added f projector. That projector was set by agreement with VASP, so a repeat in VASP isn't wholly independent.", "caveats": ["The barriers rest on the dipoles of the film's faces, which the potential and the assumed amount of hydrogen set, and the standard errors leave that out. The potential feels no long-range field, and nothing keeps a film unpolarised. So a stack's barriers are for the film's middle, between faces whose own can differ by 2 eV. An insulator that is grown on a sheet may meet it quite differently, and its screening of the sheet's gap isn't included.", "A stack has a gap if r²SCAN gives it over 0.3 eV at its one k-point. The others are averaged in, and the mean is unsound if they are the majority.", "The learned potential treated Tb as Y. DFT has Tb with its 4f shell in the core, so the edges leave out any 4f levels.", "By our own rule, a cell is partly crystallised if its cations' strongest Bragg peak is over half a perfect crystal's. Glassy ones have 0.15 to 0.4 of it, and some lie between.", "The hybrid's gaps of these glasses can miss those of real films by about 2 eV either way. Silica's is 9.9 eV against a measured 8.9 (Afanas'ev and Stesmans, 2000).", "The quick quench leaves defects in some films, such as molecules of water, or silicon with under four anions."], "this_stack": {"electron_barrier_ev": 0.863, "hole_barrier_ev": 1.632, "r2scan_gap_at_one_k_point_ev": 2.208}, "mean_of_all_stacks": {"electron_barrier_ev": 1.053, "hole_barrier_ev": 1.439, "percent_with_a_gap": 93.75}, "partly_crystallised": false, "strongest_bragg_peak_of_the_cations": 0.229, "closest_pair_across_without_hydrogen": {"atoms": "Se–O", "angstrom": 2.92}, "hydrogens_on_no_anion": 0, "oxygens_with_two_or_more_hydrogens": 0, "quench_ps": 15.0, "structure_from_learned_potential": {"lattice_angstrom": [[11.424, 0.0, 0.0], [-5.712, 9.894, 0.0], [0.0, 0.0, 24.67]], "sites_fractional": [["W", 0.1446, 0.6579, 0.0637], ["Se", 0.8104, 0.3226, 0.9968], ["Se", 0.8124, 0.3242, 0.1309], ["W", 0.3109, 0.9892, 0.064], ["Se", 0.9775, 0.6574, 0.9968], ["Se", 0.9771, 0.6564, 0.1316], ["W", 0.1421, 0.1562, 0.0637], ["Se", 0.8099, 0.8234, 0.9967], ["Se", 0.8085, 0.8221, 0.1306], ["W", 0.3099, 0.4901, 0.0634], ["Se", 0.9748, 0.1551, 0.9968], ["Se", 0.9774, 0.1567, 0.1319], ["W", 0.4769, 0.8236, 0.0641], ["Se", 0.143, 0.4899, 0.9961], ["Se", 0.1431, 0.4901, 0.1304], ["W", 0.4782, 0.3238, 0.0636], ["Se", 0.1417, 0.9885, 0.9973], ["Se", 0.1446, 0.9905, 0.1309], ["W", 0.6429, 0.6552, 0.0637], ["Se", 0.3101, 0.3234, 0.9963], ["Se", 0.3104, 0.3226, 0.1301], ["W", 0.8103, 0.9905, 0.0645], ["Se", 0.4767, 0.6568, 0.9967], ["Se", 0.4764, 0.6557, 0.131], ["W", 0.645, 0.1569, 0.0646], ["Se", 0.3114, 0.8235, 0.9963], ["Se", 0.3105, 0.8234, 0.1316], ["W", 0.8105, 0.49, 0.0639], ["Se", 0.4784, 0.1562, 0.9972], ["Se", 0.4775, 0.1571, 0.1313], ["W", 0.9762, 0.8227, 0.0642], ["Se", 0.6447, 0.4899, 0.996], ["Se", 0.6434, 0.489, 0.1311], ["W", 0.9771, 0.3221, 0.0637], ["Se", 0.6443, 0.9906, 0.9972], ["Se", 0.6433, 0.9897, 0.1319], ["O", 0.2988, 0.6802, 0.7533], ["O", 0.4729, 0.9436, 0.806], ["Tb", 0.684, 0.9884, 0.8206], ["O", 0.0359, 0.6024, 0.3062], ["O", 0.7322, 0.9482, 0.2681], ["O", 0.581, 0.7452, 0.6333], ["O", 0.3976, 0.8665, 0.5503], ["In", 0.5382, 0.2459, 0.685], ["In", 0.3863, 0.7226, 0.8364], ["O", 0.5646, 0.838, 0.8849], ["Tb", 0.223, 0.0486, 0.6194], ["O", 0.2833, 0.8151, 0.4375], ["O", 0.8221, 0.0489, 0.7435], ["O", 0.6516, 0.8903, 0.5231], ["Tb", 0.1693, 0.5183, 0.3061], ["O", 0.4784, 0.124, 0.435], ["In", 0.7267, 0.1364, 0.7031], ["In", 0.0695, 0.026, 0.8789], ["O", 0.9109, 0.515, 0.4377], ["O", 0.2994, 0.1413, 0.8828], ["O", 0.6316, 0.431, 0.4574], ["Tb", 0.0098, 0.4087, 0.4839], ["O", 0.3251, 0.4805, 0.3458], ["O", 0.3405, 0.7468, 0.3289], ["Tb", 0.1005, 0.487, 0.7127], ["O", 0.334, 0.158, 0.5433], ["O", 0.4094, 0.2934, 0.6462], ["O", 0.0109, 0.2962, 0.2959], ["Tb", 0.8211, 0.8304, 0.3096], ["In", 0.3388, 0.8843, 0.731], ["Tb", 0.7593, 0.0362, 0.4511], ["In", 0.2734, 0.454, 0.4309], ["O", 0.9786, 0.9187, 0.2434], ["Tb", 0.1424, 0.7122, 0.6012], ["In", 0.8206, 0.5571, 0.5035], ["In", 0.9577, 0.8901, 0.43], ["O", 0.1408, 0.1169, 0.798], ["O", 0.358, 0.0898, 0.7227], ["O", 0.5587, 0.8827, 0.412], ["Tb", 0.1312, 0.1615, 0.5063], ["Tb", 0.2864, 0.3013, 0.7163], ["Tb", 0.8834, 0.6315, 0.7095], ["In", 0.2984, 0.3261, 0.2923], ["O", 0.7238, 0.3012, 0.2507], ["O", 0.4417, 0.3219, 0.3475], ["O", 0.6473, 0.7721, 0.775], ["Tb", 0.582, 0.9446, 0.6], ["Tb", 0.8209, 0.3934, 0.6143], ["O", 0.3217, 0.0266, 0.3393], ["Tb", 0.594, 0.5391, 0.6295], ["O", 0.986, 0.8195, 0.8713], ["O", 0.2478, 0.5572, 0.5034], ["Tb", 0.7631, 0.8589, 0.6939], ["O", 0.8134, 0.192, 0.3785], ["O", 0.1576, 0.3621, 0.7771], ["O", 0.4802, 0.6076, 0.4334], ["In", 0.0034, 0.1949, 0.3671], ["Tb", 0.4225, 0.1183, 0.8114], ["O", 0.6334, 0.6642, 0.3388], ["O", 0.9067, 0.5036, 0.8839], ["O", 0.2243, 0.6812, 0.8809], ["O", 0.5788, 0.0901, 0.323], ["O", 0.1755, 0.8565, 0.6745], ["O", 0.6325, 0.2178, 0.7538], ["Tb", 0.007, 0.185, 0.6334], ["Tb", 0.311, 0.9713, 0.4995], ["O", 0.9901, 0.8129, 0.3569], ["In", 0.3208, 0.1621, 0.4017], ["O", 0.7451, 0.5777, 0.7962], ["O", 0.0811, 0.3038, 0.5558], ["O", 0.8675, 0.9785, 0.378], ["O", 0.4696, 0.5292, 0.7073], ["Tb", 0.1634, 0.0023, 0.2892], ["O", 0.3264, 0.1842, 0.2488], ["In", 0.8243, 0.7862, 0.8195], ["O", 0.1578, 0.155, 0.3409], ["In", 0.5759, 0.4991, 0.3896], ["Tb", 0.2792, 0.3381, 0.8484], ["O", 0.597, 0.2526, 0.8653], ["Tb", 0.8333, 0.5081, 0.2789], ["O", 0.421, 0.556, 0.8442], ["In", 0.4842, 0.3519, 0.521], ["O", 0.9689, 0.5287, 0.5497], ["O", 0.7948, 0.2355, 0.4858], ["Tb", 0.8363, 0.8761, 0.5595], ["O", 0.5194, 0.9154, 0.6903], ["O", 0.8069, 0.7264, 0.6385], ["Tb", 0.7777, 0.1609, 0.2899], ["In", 0.5494, 0.547, 0.7858], ["O", 0.2876, 0.4668, 0.2411], ["Tb", 0.7842, 0.3773, 0.8148], ["O", 0.4537, 0.4946, 0.5617], ["Tb", 0.2674, 0.4816, 0.5842], ["O", 0.4243, 0.3286, 0.7898], ["O", 0.9196, 0.8306, 0.7424], ["O", 0.6973, 0.417, 0.3451], ["O", 0.9097, 0.2993, 0.6735], ["In", 0.4287, 0.9425, 0.3742], ["In", 0.9864, 0.1824, 0.8055], ["In", 0.1262, 0.971, 0.7409], ["O", 0.9188, 0.0097, 0.4866], ["O", 0.2648, 0.6347, 0.64], ["O", 0.9904, 0.5657, 0.6578], ["Tb", 0.7044, 0.2919, 0.4175], ["O", 0.8554, 0.7483, 0.4924], ["O", 0.0795, 0.2721, 0.4425], ["O", 0.1305, 0.5104, 0.3971], ["O", 0.2107, 0.891, 0.7947], ["Tb", 0.0873, 0.6763, 0.3915], ["O", 0.1564, 0.881, 0.5603], ["O", 0.8274, 0.2135, 0.8248], ["O", 0.7074, 0.4486, 0.6774], ["O", 0.1847, 0.3754, 0.6632], ["O", 0.9742, 0.5452, 0.7704], ["Tb", 0.521, 0.224, 0.291], ["O", 0.3341, 0.3128, 0.4578], ["In", 0.4339, 0.6921, 0.6924], ["In", 0.4823, 0.7042, 0.3579], ["O", 0.1193, 0.1056, 0.6837], ["O", 0.7968, 0.0063, 0.627], ["O", 0.1633, 0.0142, 0.4501], ["O", 0.7698, 0.6499, 0.2486], ["Tb", 0.4392, 0.7568, 0.485], ["O", 0.6369, 0.1678, 0.6323], ["O", 0.0867, 0.216, 0.8869], ["O", 0.8655, 0.975, 0.849], ["O", 0.0444, 0.0446, 0.5818], ["Tb", 0.0736, 0.6938, 0.8412], ["O", 0.6778, 0.4433, 0.5654], ["H", 0.9314, 0.8777, 0.2102], ["H", 0.258, 0.4333, 0.205], ["H", 0.6867, 0.9138, 0.234], ["H", 0.673, 0.6084, 0.2453], ["H", 0.9462, 0.4646, 0.9069], ["H", 0.5938, 0.2693, 0.9032], ["H", 0.3388, 0.1441, 0.9177], ["H", 0.5856, 0.776, 0.9027]]}, "structure_after_r2scan": {"lattice_angstrom": [[11.424, 0.0, 0.0], [-5.712, 9.894, 0.0], [0.0, 0.0, 24.67]], "sites_fractional": [["W", 0.1248, 0.6643, 0.0614], ["Se", 0.7907, 0.3293, 0.9943], ["Se", 0.7935, 0.3315, 0.1295], ["W", 0.2922, 0.9962, 0.0622], ["Se", 0.9575, 0.6639, 0.994], ["Se", 0.9581, 0.6625, 0.1299], ["W", 0.1224, 0.1638, 0.0611], ["Se", 0.7903, 0.83, 0.9942], ["Se", 0.7887, 0.8289, 0.1295], ["W", 0.2908, 0.497, 0.0614], ["Se", 0.955, 0.1623, 0.9935], ["Se", 0.9578, 0.1638, 0.1301], ["W", 0.4573, 0.8303, 0.0618], ["Se", 0.1241, 0.497, 0.9935], ["Se", 0.124, 0.497, 0.1292], ["W", 0.4586, 0.3304, 0.0619], ["Se", 0.1224, 0.9949, 0.9953], ["Se", 0.1254, 0.9983, 0.1287], ["W", 0.623, 0.6624, 0.0617], ["Se", 0.2916, 0.3305, 0.9936], ["Se", 0.2902, 0.3282, 0.1281], ["W", 0.7909, 0.9972, 0.0623], ["Se", 0.4565, 0.6635, 0.994], ["Se", 0.4571, 0.6633, 0.1295], ["W", 0.6265, 0.1638, 0.063], ["Se", 0.2915, 0.8304, 0.9934], ["Se", 0.2907, 0.8298, 0.13], ["W", 0.7915, 0.4969, 0.0617], ["Se", 0.4605, 0.1632, 0.9959], ["Se", 0.459, 0.1638, 0.1301], ["W", 0.9561, 0.8285, 0.0624], ["Se", 0.6248, 0.4967, 0.9936], ["Se", 0.6239, 0.496, 0.1296], ["W", 0.9579, 0.3294, 0.0616], ["Se", 0.625, 0.9979, 0.9946], ["Se", 0.6241, 0.9962, 0.1305], ["O", 0.3036, 0.6788, 0.7555], ["O", 0.4742, 0.9399, 0.8082], ["Tb", 0.6883, 0.9884, 0.8206], ["O", 0.0423, 0.6036, 0.307], ["O", 0.7428, 0.9564, 0.2677], ["O", 0.5841, 0.7421, 0.6337], ["O", 0.3936, 0.8579, 0.5525], ["In", 0.5426, 0.2432, 0.6852], ["In", 0.3928, 0.7224, 0.8386], ["O", 0.5738, 0.8361, 0.8864], ["Tb", 0.2264, 0.045, 0.6207], ["O", 0.2911, 0.8135, 0.438], ["O", 0.8296, 0.0493, 0.7439], ["O", 0.6547, 0.8889, 0.524], ["Tb", 0.1784, 0.5218, 0.306], ["O", 0.4774, 0.1212, 0.4368], ["In", 0.7309, 0.1341, 0.7038], ["In", 0.0733, 0.0236, 0.8783], ["O", 0.9156, 0.5142, 0.4367], ["O", 0.3003, 0.1381, 0.8835], ["O", 0.6357, 0.4266, 0.4568], ["Tb", 0.012, 0.4064, 0.4823], ["O", 0.3316, 0.4796, 0.3468], ["O", 0.3529, 0.7517, 0.3282], ["Tb", 0.1078, 0.4871, 0.7137], ["O", 0.3362, 0.1558, 0.544], ["O", 0.4145, 0.2924, 0.6466], ["O", 0.0244, 0.2968, 0.2962], ["Tb", 0.8257, 0.8309, 0.3087], ["In", 0.3432, 0.8814, 0.7327], ["Tb", 0.7657, 0.0365, 0.4519], ["In", 0.2798, 0.453, 0.4319], ["O", 0.983, 0.893, 0.2411], ["Tb", 0.1492, 0.7096, 0.6002], ["In", 0.823, 0.5523, 0.5026], ["In", 0.9604, 0.8874, 0.4299], ["O", 0.1481, 0.1175, 0.798], ["O", 0.3611, 0.0876, 0.7223], ["O", 0.566, 0.8837, 0.4124], ["Tb", 0.137, 0.1597, 0.5075], ["Tb", 0.2897, 0.2962, 0.7181], ["Tb", 0.8901, 0.6304, 0.7092], ["In", 0.3009, 0.3258, 0.2919], ["O", 0.7336, 0.3025, 0.2515], ["O", 0.4449, 0.3204, 0.3474], ["O", 0.6491, 0.7692, 0.775], ["Tb", 0.5832, 0.9402, 0.6016], ["Tb", 0.8257, 0.3905, 0.614], ["O", 0.3331, 0.0261, 0.3362], ["Tb", 0.597, 0.5351, 0.63], ["O", 0.9901, 0.8162, 0.8725], ["O", 0.2517, 0.5542, 0.5039], ["Tb", 0.7677, 0.8572, 0.6948], ["O", 0.8334, 0.2016, 0.3808], ["O", 0.1647, 0.3623, 0.7785], ["O", 0.4873, 0.6072, 0.4339], ["In", 0.0141, 0.1943, 0.3681], ["Tb", 0.4248, 0.1171, 0.8123], ["O", 0.64, 0.6641, 0.339], ["O", 0.9141, 0.4979, 0.8853], ["O", 0.2293, 0.6763, 0.8836], ["O", 0.5996, 0.1154, 0.3351], ["O", 0.1801, 0.8518, 0.6751], ["O", 0.6345, 0.2126, 0.7545], ["Tb", 0.0096, 0.1826, 0.6345], ["Tb", 0.314, 0.969, 0.5004], ["O", 0.9932, 0.8125, 0.3565], ["In", 0.3243, 0.159, 0.401], ["O", 0.7492, 0.5759, 0.7968], ["O", 0.0845, 0.3014, 0.5568], ["O", 0.8726, 0.979, 0.3778], ["O", 0.4733, 0.5257, 0.7082], ["Tb", 0.1697, 0.0001, 0.2875], ["O", 0.3302, 0.1853, 0.2477], ["In", 0.8283, 0.7832, 0.8205], ["O", 0.1631, 0.1509, 0.3403], ["In", 0.5798, 0.4974, 0.3899], ["Tb", 0.2834, 0.3381, 0.8503], ["O", 0.6003, 0.25, 0.8663], ["Tb", 0.8389, 0.5123, 0.2788], ["O", 0.4289, 0.5572, 0.8462], ["In", 0.489, 0.3487, 0.5207], ["O", 0.9737, 0.5274, 0.5489], ["O", 0.7941, 0.2334, 0.4864], ["Tb", 0.8393, 0.8717, 0.5604], ["O", 0.5273, 0.9133, 0.6934], ["O", 0.8119, 0.7237, 0.6392], ["Tb", 0.7911, 0.1676, 0.2924], ["In", 0.5534, 0.5446, 0.7867], ["O", 0.3003, 0.4739, 0.2412], ["Tb", 0.7873, 0.3763, 0.8148], ["O", 0.4584, 0.4923, 0.5607], ["Tb", 0.2725, 0.48, 0.5855], ["O", 0.4302, 0.3269, 0.7913], ["O", 0.9238, 0.829, 0.7436], ["O", 0.7008, 0.42, 0.344], ["O", 0.9126, 0.2976, 0.675], ["In", 0.4361, 0.9435, 0.3753], ["In", 0.9915, 0.1818, 0.806], ["In", 0.1295, 0.9681, 0.7418], ["O", 0.9241, 0.007, 0.487], ["O", 0.2715, 0.6331, 0.6427], ["O", 0.9961, 0.5625, 0.6573], ["Tb", 0.7005, 0.2815, 0.415], ["O", 0.8571, 0.7442, 0.4919], ["O", 0.0867, 0.2711, 0.4435], ["O", 0.1388, 0.5122, 0.397], ["O", 0.2145, 0.8895, 0.7957], ["Tb", 0.0912, 0.6771, 0.3922], ["O", 0.1553, 0.8784, 0.5604], ["O", 0.8328, 0.2132, 0.8253], ["O", 0.7125, 0.4452, 0.6779], ["O", 0.1889, 0.372, 0.6644], ["O", 0.9799, 0.5445, 0.7708], ["Tb", 0.5284, 0.2282, 0.2906], ["O", 0.34, 0.3105, 0.4573], ["In", 0.4406, 0.6904, 0.695], ["In", 0.4892, 0.7037, 0.3588], ["O", 0.1203, 0.1008, 0.6847], ["O", 0.7985, 0.0038, 0.6278], ["O", 0.1666, 0.0105, 0.4491], ["O", 0.7636, 0.6446, 0.2473], ["Tb", 0.4432, 0.755, 0.4857], ["O", 0.6383, 0.1623, 0.6328], ["O", 0.0874, 0.2125, 0.888], ["O", 0.8703, 0.9721, 0.8487], ["O", 0.0467, 0.0406, 0.5829], ["Tb", 0.079, 0.691, 0.8421], ["O", 0.6814, 0.441, 0.5657], ["H", 0.9319, 0.8304, 0.2127], ["H", 0.2723, 0.4439, 0.2046], ["H", 0.7041, 0.9251, 0.2323], ["H", 0.6664, 0.6024, 0.2491], ["H", 0.9594, 0.4573, 0.9037], ["H", 0.6013, 0.2666, 0.9044], ["H", 0.3418, 0.1419, 0.9181], ["H", 0.5967, 0.7709, 0.8998]]}, "definitions": "The barrier for holes is the channel's valence edge less the insulator's, and that for electrons is the insulator's conduction edge less the channel's. By our own rule, the glass's valence edge passes over one filled level for every 20 anions, which in oxides usually puts it 0.2 to 0.7 eV under the highest, and with nitrogen can put it further. Its conduction edge passes over up to as many empty levels that are spread over fewer than ten atoms.", "run_times": ["r²SCAN and HSE06 on the channel in our DFT code, 2 runs (3 to 12 atoms): 24 to 45 s each on 16 vCPUs (AMD EPYC, Intel Xeon).", "melt, quench and vibrations of the glass with PET-MAD, 6 runs (100 atoms): 1,605 to 2,419 s each on 4 vCPUs (AMD EPYC).", "r²SCAN relaxation of the glass in our DFT code, 6 runs (100 atoms): 94 to 527 s each on 16 vCPUs (AMD EPYC).", "levels of the glass in our DFT code, once with HSE06 and twice with dielectric-dependent PBE0, 6 runs (100 atoms): 306 to 399 s each on 16 vCPUs (AMD EPYC, Intel Xeon).", "melt and quench of the film with PET-MAD, 16 runs (137 atoms): 2,059 to 2,475 s each on 4 vCPUs (AMD EPYC).", "relaxation of the sheet on the film with PET-MAD and D3, 16 runs (173 atoms): 570 to 3,611 s each on 4 vCPUs (AMD EPYC).", "r²SCAN+rVV10 relaxation of the stack in our DFT code, 16 runs (173 atoms): 100 to 329 s each on 16 vCPUs (AMD EPYC, Intel Xeon)."]}